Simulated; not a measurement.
{"formula": "ZrSiO4", "space_group": "I4_1/a", "property": "point defect", "of": {"defect": "Cl on O's site"}, "method": {"name": "r²SCAN supercell at one k-point, searched from several starting structures in PBEsol, relaxed in VASP, given its energies by single points in our DFT code, corrected for its size, and set against HSE06's band edges", "program": "VASP 6.6.1 for the supercells' structures, with our DFT code for their energies, our DFT code for the band edges and the permittivity, and pydefect 0.10.1 for the correction", "known_error": "Twenty donors' levels were 0.15 eV from measured ones on average, but the seven deeper than 0.1 eV were 0.4 off and the worst 1.4; formation energies were 0.5 eV off for Schottky and Frenkel pairs, nearly all in halides, and a like calculation of neutral oxygen vacancies was 0.8 eV off. All those tests but the oxygen vacancies' had VASP's energies for the supercells, and not our DFT code's. The cells weren't relaxed again in our DFT code, which would usually change the energies only slightly. A capture's relaxation and emission peak are more sensitive to that."}, "notes": ["Charges from +1 to −1 were calculated, in a supercell of 96 atoms whose images lie 9.5 Å apart. There, at one mean-value k-point, away from Γ, VASP relaxed seven defect structures with PBEsol, and then, with r²SCAN, the best at each charge that the defect held. A relaxation stops, often at its first step in the second functional, once it is predicted to gain under 4 meV more in the first or 8 meV in the second, and that gain is counted. One that runs out of steps may have up to 50 meV left. The size correction (after Kumagai and Oba) uses a static permittivity of 13.6 to 15.6 by axis.", "The remaining notes are on the crystal's structure and ground state.", "The measured crystal that matches it was made under high pressure, and may be only metastable at normal pressure.", "A real form can lie above another if it is made at high pressure or temperature. DFT can also misrank two forms, as r²SCAN puts rutile above anatase, and hcp Co above bcc.", "The gap in r²SCAN is typically 20 to 30% too narrow, by our tests."], "caution": "Some of these results are doubtful; see the notes after them.", "structure": {"origin_choice": 2, "cell": {"a": 4.739, "c": 10.534}, "sites": [["Zr", "4a", 0, 0.25, 0.125], ["Si", "4b", 0, 0.25, 0.625], ["O", "16f", 0.1569, 0.0087, 0.2977]], "relaxed_in": "r²SCAN", "starting_structure": "a measured one from the Crystallography Open Database"}, "values": {"host_band_gap_eV": 5.98, "stable_charges": [1, 0], "further_charges_may_be_stable": true, "transition_levels": [{"charges": "+1/0", "above_valence_band_eV": 4.96, "below_conduction_band_eV": 1.02, "kind": "electron localised at the defect"}], "formation_energy_with_fermi_level_at_valence_band_top_eV": {"+1": -1.35, "0": 3.61}, "formation_energy_with_fermi_level_in_mid_gap_eV": 1.64, "growth_for_these_energies": {"favours_the_defect": "most", "chemical_potentials_from_elements_at_0_K_eV": {"Cl": -2.09, "O": -4.53}, "in_equilibrium_with": ["the phases into which the crystal would decompose, in its place", "elemental Si", "solid ZrCl₄ from the Materials Project"]}, "unpaired_electrons": {"+1": 0, "0": 1}, "capture_of_a_carrier": {"charge_before": 0, "captures": "hole", "zero_phonon_line_eV": 4.96, "relaxation_energy_eV": 0.76, "mean_phonon_energy_meV": 81, "huang_rhys_factor": 9.4, "classical_barrier_to_nonradiative_capture_eV": 5.8, "emission_peak_if_radiative_eV": 4.2, "emission_width_at_300_K_eV": 0.61}}, "ground_state": {"method": "r²SCAN", "program": "our DFT code", "energy_above_hull_meV_per_atom": 69, "magnetic_order": "none"}, "notes_on_the_results": {"notes": ["Aligned by the mean electrostatic potential, HSE06's valence-band top lies 0.83 eV below r²SCAN's, and its conduction-band bottom 0.41 eV above r²SCAN's, whose gap is 4.74 eV with the supercell's settings. Unless it is said below, a deep level stays put while those edges move, so its depth changes by that edge's shift.", "The formation energies and levels are from single points in our DFT code with r²SCAN, at the same k-point, on the structures that VASP relaxed: the perfect cell's and the defect's at charges of +1 and 0, and also as the trapped electron distorts it. The elements' energies are our DFT code's too, as the chemical potentials are. The structures, the spins, the orbitals that decide which states count and the relaxation that follows a capture are VASP's. So are r²SCAN's own gap and band edges above, and the energy by which the perfect crystal traps a carrier, which therefore compares only roughly with the energies here.", "At the level (+1/0) the electron is localised on a single Zr (one with 1 Cl and 7 O neighbours). Its energy is taken from the orbital that it fills, in the distorted cell with that orbital empty, since r²SCAN would spread it out, and moves with the conduction-band bottom from r²SCAN to HSE06. It isn't known whether the defect can turn negative, since no starting structure put a second electron into the first one's distortion.", "At a charge of +1, it has 2 Si at 2.26 to 2.75 Å, 2 Zr at 2.43 to 2.51 Å and 6 O at 2.60 to 2.75 Å, where O had 2 Si at 1.65 to 2.73 Å, 2 Zr at 2.15 to 2.27 Å and 6 O at 2.57 to 2.79 Å, and one Si atom has moved 0.8 Å away from the defect's site. At a charge of 0 the defect has the localised electron. 83% of its orbital is on one Zr. The Zr's 7 bonds to O, of 2.06 to 2.35 Å, lengthen by between 0.01 and 0.10 Å, and its bond to Cl, of 2.43 Å, hardly changes.", "These energies put the crystal 28 meV per atom above its competing phases of other formulas, which is within the functional's error, so it is taken as level with them, which narrows the chemical potentials' range or fixes them.", "At a charge of 0 the defect can capture a hole from the valence-band top, which frees 4.96 eV. The atoms then move, by 1.2 amu^½ Å in mass-weighted distance, and give 0.76 eV to phonons, so the emission peaks at 4.20 eV. Of that relaxation, 0.32 eV is the correction for the cell's size, mostly for the ions' polarisation beyond it. The motion and its forces are only those within the cell. By the forces that set off that motion, the phonons' mean energy is 81 meV, and so the Huang–Rhys factor is 9.4. That makes the band 0.58 eV wide at half its height in the cold, and 0.61 eV at 300 K. The two states' parabolas cross 5.8 eV up, which is the classical barrier to capture without light. Any error in HSE06's gap passes into these energies. Stiff modes rule the phonons' mean energy, so the Huang–Rhys factor is a lower bound. The hole is taken from its band's edge, though by this method it first traps itself in this crystal, by 0.44 eV, which would lower the zero-phonon line by as much. In our tests in GaN, this method's emission peaks were 0.15 to 0.9 eV too low.", "At a charge of −1 the extra electrons spread widely from each of the search's usual starting structures that settled in PBEsol, whose conduction band lies too low. So three distorted starting structures were relaxed again at a k-point where that band lies 0.08 eV higher. None gave a settled structure with those electrons localised in the gap. A DX centre isn't ruled out.", "By this method an electron also traps itself in the perfect crystal, by 0.70 eV, so no more than the rest of its depth binds it to the defect.", "Cl₂ and O₂ are taken as no richer than at 1000 K and 1 bar, and all else is at 0 K. With the Fermi level less than 1.35 eV above the valence-band top its energy is below zero, so it would form until it had pushed the Fermi level back.", "Only the nearest neighbours are listed, so longer bonds may be left out. HSE06 often makes so wide a gap too narrow, by a few tenths of an eV or, in the widest, by over 2 eV, so levels may lie further from one edge or both than is given, and one just inside the true gap may be missed. The edges' error also passes into the formation energies of charged states, and of those with a shallow or localised carrier.", "The remaining notes are on the crystal's structure and ground state.", "The crystal lies 69 meV per atom above another structure of this formula, a measured one (COD 9005518) in space group I4_1/amd."]}, "run_times": {"this_property": ["Our DFT code, r²SCAN single point, 5 runs: from 5 s (12 atoms, 75 k-points) to 85 s (96 atoms, 1 k-point, spin-polarised) on 4 vCPUs, summing to 3.0 min.", "Our DFT code, HSE06 single point with band energies (12 atoms, 4×4×4 k-mesh, bands at 2 k-points): 21 s on 16 vCPUs (AMD EPYC).", "Our DFT code, r²SCAN single point with band energies, 2 runs (12 atoms, 147 k-points): 6 s (bands at 4 k-points) and 10 s (bands at 18 k-points) on 4 vCPUs.", "Our DFT code, r²SCAN DFPT Γ-point phonons, permittivity and Born charges with their ground state (12 atoms, 75 k-points, further k-points of its own for the field's response): 12 s on 16 vCPUs (AMD EPYC).", "pydefect, finite-size charge corrections, 13 runs: 2 to 5 s each on 4 vCPUs (AMD EPYC), summing to 40 s.", "Its runs, timed or not, include those on the perfect crystal, and any on an element, but not those behind its hull of competing phases."]}}